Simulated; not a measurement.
{"formula": "Mg5IrAg4", "space_group": "P4/mmm", "property": "Bader charges", "method": {"name": "r²SCAN, with Bader's analysis of the density", "program": "our DFT code", "known_error": "In our tests on over 100 crystals, our DFT code's and VASP's mean charges of an element differed by 0.01 e in the median, and by about 0.3 e at most, in perchlorates, where our DFT code's match a calculation with all the electrons."}, "notes": ["Sites are numbered by element in the order of the structure's list, and are given only where an element's atoms differ by 0.05 e or more.", "A Bader charge is not an oxidation state: in a salt it's usually smaller, and in an alloy it also counts how the atoms share the space.", "Our own script averages the atoms' charges, and gives any maximum of the density on a bond between two like atoms of a non-metal or metalloid to those atoms.", "Electrons between the atoms, as in an electride, count as an atom's unless the density has a maximum there.", "The values leave out spin–orbit coupling."], "values": {"mean_charges_e": {"Mg": 1.57, "Ir": -2.14, "Ag": -1.43}, "charges_of_unlike_sites_e": {"Ag1": -1.55, "Ag2": -1.31}, "mean_basin_volumes_Å3": {"Mg": 5.9, "Ir": 28.9, "Ag": 28.6}}, "structure": {"cell": {"a": 3.22, "c": 16.669}, "sites": [["Mg", "1a", 0, 0, 0], ["Mg", "2g", 0, 0, 0.2062], ["Mg", "2g", 0, 0, 0.4139], ["Ir", "1d", 0.5, 0.5, 0.5], ["Ag", "2h", 0.5, 0.5, 0.103], ["Ag", "2h", 0.5, 0.5, 0.3098]], "relaxed_in": "r²SCAN", "starting_structure": "a calculated one from the Alexandria database"}, "ground_state": {"method": "r²SCAN", "program": "our DFT code", "energy_above_hull_meV_per_atom": 2, "magnetic_order": "none"}, "run_times": {"this_property": ["Our DFT code, r²SCAN single point with Bader charges (10 atoms, 484 k-points): 17 s on 4 vCPUs (AMD EPYC)."]}}